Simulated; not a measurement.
{"material": "amorphous Sb₄₀S₅₀Te₁₀", "nominal_atomic_percent": {"S": 50.0, "Sb": 40.0, "Te": 10.0}, "how_its_cells_were_made": "A learned potential (a NEP) cooled 6 melts of about 100 atoms (starting temperature 1200 K) at 0.7 K/ps, under 0.3 GPa, and another, PET-MAD, annealed them. VASP, in r²SCAN+rVV10 without spin, then relaxed each glass's atoms and volume at 0 K. The melts were cooled under a load, which was chosen to bring six trial glasses near their measured densities. So fast a quench leaves more disorder than a real glass has, and the composition may really crystallise or unmix.", "cell": "Number 6 of 6. One cell's values scatter about the glass's.", "atoms_in_the_cell": {"S": 50, "Sb": 40, "Te": 10}, "structure": {"method": "A learned potential's quench, last relaxed in r²SCAN+rVV10 by our DFT code.", "cubic_cell_side_angstrom": 14.236, "positions_angstrom": {"S": [[9.05, 1.61, 8.82], [3.83, 3.05, 11.8], [12.35, 10.46, 8.32], [5.26, 9.85, 14.1], [1.65, 0.37, 0.08], [2.01, 10.77, 8.31], [6.3, 13.23, 0.61], [2.69, 7.45, 8.31], [10.67, 0.17, 2.27], [3.67, 6.69, 13.36], [8.99, 1.53, 5.07], [13.82, 10.04, 1.9], [2.53, 3.08, 3.53], [2.66, 0.21, 8.26], [11.18, 13.68, 7.08], [5.88, 1.09, 7.34], [5.72, 1.82, 3.77], [8.07, 2.04, 0.08], [4.69, 11.38, 3.05], [5.04, 9.77, 9.31], [5.14, 12.17, 6.57], [7.5, 8.37, 10.96], [8.16, 7.66, 5.32], [12.52, 6.85, 1.44], [12.78, 2.36, 9.9], [0.21, 1.66, 6.4], [1.77, 9.45, 4.67], [13.94, 1.59, 2.78], [6.1, 6.35, 8.17], [7.94, 9.25, 2.15], [9.6, 13.13, 13.35], [9.13, 12.11, 4.55], [1.79, 6.73, 2.32], [7.88, 5.38, 2.35], [4.97, 7.82, 3.91], [10.42, 10.32, 11.84], [1.47, 4.02, 0.25], [1.26, 5.31, 11.0], [14.04, 13.27, 9.31], [4.78, 4.36, 1.25], [11.48, 9.43, 4.67], [9.59, 7.48, 13.66], [13.0, 12.61, 4.53], [12.88, 8.13, 12.38], [6.72, 0.49, 11.51], [6.84, 5.56, 13.05], [1.67, 9.58, 13.69], [2.69, 14.02, 4.7], [10.9, 3.49, 2.97], [3.53, 3.87, 8.46]], "Sb": [[1.29, 6.53, 14.13], [9.94, 7.95, 11.21], [1.39, 3.11, 12.21], [9.02, 4.81, 13.78], [3.99, 10.01, 7.06], [0.6, 12.04, 2.98], [4.18, 11.98, 0.6], [8.25, 11.36, 12.27], [3.7, 9.1, 12.38], [6.78, 9.55, 4.23], [14.12, 7.98, 3.37], [3.71, 5.2, 10.6], [13.12, 3.67, 1.58], [11.63, 1.45, 4.31], [3.62, 0.97, 2.79], [9.34, 7.24, 3.21], [9.05, 1.01, 12.24], [8.74, 14.15, 7.07], [11.15, 11.46, 3.27], [13.7, 13.97, 1.02], [3.93, 5.75, 6.93], [6.81, 2.73, 8.93], [12.24, 4.2, 11.34], [3.34, 9.26, 2.75], [0.58, 7.67, 6.99], [4.84, 4.13, 3.65], [4.99, 13.4, 8.66], [11.64, 12.64, 9.25], [13.89, 3.69, 7.85], [8.45, 14.13, 3.22], [6.03, 6.48, 1.0], [1.03, 12.78, 7.28], [11.42, 5.41, 4.65], [1.17, 13.84, 11.93], [0.25, 9.86, 11.67], [5.81, 1.14, 13.71], [10.45, 9.89, 6.87], [7.34, 9.35, 8.73], [2.64, 1.8, 6.17], [11.68, 8.77, 0.22]], "Te": [[13.19, 12.16, 12.66], [9.44, 4.54, 10.93], [11.99, 2.32, 13.57], [0.95, 5.34, 5.56], [8.12, 12.06, 9.48], [11.22, 3.62, 6.78], [12.96, 6.7, 9.05], [10.71, 7.09, 7.41], [7.27, 4.65, 6.88], [3.43, 12.27, 11.64]]}}, "density": {"method": "The volume that VASP's r²SCAN+rVV10 gave after the learned potential's quench.", "known_error": "It was about 4% under the measured density in 32 chalcogenide glasses and films.", "g_per_cm3": 4.46}, "thermal_conductivity": {"method": "Calculated by the harmonic theory of Allen and Feldman, in r²SCAN+rVV10 without spin, by our plane-wave PAW DFT code. That relaxed the cell's atoms again at its volume, to 0.003 eV/Å, and found its force constants by perturbation theory, at 300 eV and Γ. They were interpolated to 4×4×4 wavevectors, with the long-ranged forces of the Born charges. A mode's diffusivity sums its couplings to the others by the heat flux, and we gave that sum's delta function a Gaussian's standard deviation of 0.43 meV, which is four spacings of the lower half of the modes. The modes have Bose–Einstein statistics, and the structure is frozen at every temperature. Anharmonicity, the long free paths of sound waves, any electrons' heat and a film's interfaces are left out.", "known_error": "It usually reads low, and it failed its check on changes. For about 35 chalcogenide glasses and films at room temperature, it gave a median of about 0.75 of the measured value, and 0.6 to 1.15 for eight in ten. Most bulk selenides read about 0.7, as did Ge₂Sb₂Te₅, the best-measured film, while one laboratory's films and two Te-rich glasses mostly read high. It followed the changes among bulk Ge–Ga–Se glasses, but among like tellurides it did worse than assuming none. Other temperatures are unchecked, and many such glasses soften or crystallise below 600 K.", "at_300_k_w_per_m_k": 0.193, "along_x_y_and_z_at_300_k_w_per_m_k": [0.198, 0.204, 0.178], "by_temperature_w_per_m_k": {"100 K": 0.158, "150 K": 0.176, "200 K": 0.185, "250 K": 0.19, "300 K": 0.193, "400 K": 0.196, "500 K": 0.198, "600 K": 0.199}}, "dielectric_response": {"method": "Perturbation theory in r²SCAN+rVV10 by our DFT code, on one shifted k-point, with the ions' part from the harmonic modes at Γ. One soft mode can dominate that part in a cell.", "known_error": "These weren't checked against measurements, and defect levels in a quenched cell's gap can inflate them. In 99 chalcogenide cells the electronic constant was a median 6% above that of a method in VASP, and the static one 9%. In this cell, the program warned that the k-points may be too few for this response.", "electronic_dielectric_constant": 9.61, "static_dielectric_constant": 23.7, "mean_born_charges_e": {"S": -2.23, "Sb": 3.15, "Te": -1.44}}, "run_times": ["r²SCAN+rVV10 relaxation, perturbation theory with a field and Allen–Feldman sums in our DFT code (100 atoms): 688 s on 16 vCPUs (AMD EPYC)."]}